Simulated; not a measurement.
{"formula": "BiU2O2", "space_group": "I4/mmm", "property": "magnetic ground state among collinear orders", "method": {"name": "r²SCAN", "program": "dft", "known_error": "On compounds of Ce, Yb and the actinides in our tests, it told rightly whether a magnet has a net moment or is an antiferromagnet in 29 of 41, and gave moments to 30 of 43 that have no magnetic order. Its competing phases and elements may have used any of our builds. Put on one zero, their energies agreed within 0.13 meV per atom in nine of ten, but about one magnetic run in fifty ended in another state."}, "notes": ["The moments are spins alone, and a site's is that within a sphere whose radius is about 0.4 of its atom's shortest bond.", "The polarisation is averaged over about 0.1 eV.", "A partly filled 5f shell has several states in r²SCAN, and a calculation can end in one that is up to 0.1 eV per atom above the lowest, with another gap and another ranking of the magnetic orders. In our tests, r²SCAN's volumes for metals with moments on uranium ran from 4% too small to 7% too large.", "The moments on uranium are the spins alone, without the orbital moment, which opposes the spin and is usually as large or larger. The real moments on uranium, and their order, may be quite different, and in many such metals they vanish.", "The fillings of the 5f orbitals in these states weren't compared, so some of the difference between them may not be a coupling of the spins.", "Without a U, r²SCAN can turn an insulating oxide or halide with moments into a metal.", "r²SCAN can give a metal moments that are too large, or that the real one lacks, and can choose the wrong order."], "caution": "Some of these results are doubtful; see the notes after them.", "structure": {"cell": {"a": 3.993, "c": 12.815}, "sites": [["Bi", "2a", 0, 0, 0], ["U", "4e", 0, 0, 0.3459], ["O", "4d", 0, 0.5, 0.25]], "relaxed_in": "r²SCAN", "starting_structure": "a guess, made by putting other elements into another crystal's structure, and relaxing or resizing it with learned potentials"}, "values": {"magnetic_order": "ferromagnetic", "kind_of_order_is_decided_in_this_method": true, "net_moment_μB_per_formula_unit": 5.0, "magnetisation_T": 0.57, "site_moments_μB": {"Bi": -0.19, "U": 2.06, "O": -0.05}, "spin_polarisation_at_fermi_level_percent": 100, "whole_band_gap_of_the_insulating_spin_eV": 1.0, "list_of_orders": [{"order": "parallel spins", "energy_meV_per_magnetic_atom": 0}, {"order": "spins opposed in 1/4 of the U–U pairs at 3.74 Å, none at 3.95 Å and half at 3.98 Å", "energy_meV_per_magnetic_atom": 34}, {"order": "spins opposed in all of the U–U pairs at 3.74 Å, none at 3.95 Å and none at 3.98 Å", "energy_meV_per_magnetic_atom": 53}, {"order": "spins opposed in half of the U–U pairs at 3.74 Å, none at 3.95 Å and none at 3.98 Å", "energy_meV_per_magnetic_atom": 55}]}, "ground_state": {"method": "r²SCAN", "program": "dft", "energy_above_hull_meV_per_atom": null}, "notes_on_the_results": {"notes": ["By their coarse meshes of k-points, the list's energies can be several meV off.", "This is the lowest state found from 11 collinear starts. The list's distances and energies, per U, are from rougher runs with fewer k-points, on the structure relaxed from parallel spins. With the two compared states relaxed and with the full k-points, the best other state of short period (spins opposed in all of the pairs at 3.74 Å, none at 3.95 Å and none at 3.98 Å) lies 45 meV per U higher. An order that turns over less often, as with two layers up and two down, or unevenly, as with one spin in four, lies closer to parallel spins, at +30 meV per U with the full k-points, but isn't counted as the best other state. The list leaves out further states, from +59 up.", "An order of the f orbitals strains the crystal by up to 0.4% and shifts atoms by up to 0.02 Å, which is averaged out in the structure that is given. Before that averaging, U has 4 O (1 at 2.31, 2 at 2.35 and 1 at 2.37 Å).", "It is a half-metal, with its gap in the minority spin. Spin–orbit coupling, which is left out, splits the 5f bands of uranium, and DFT can miss strong correlation in them, so the real states at the Fermi level may be quite different.", "The f electrons can settle in several states here, and a plain start needn't reach the lowest. So after a first relaxation and search of the magnetic orders, the DFT code searched for it, on coarse settings and with no symmetry imposed. The r²SCAN structure and order were then found again, starting from that search's orbitals, which may have less symmetry than the structure that is given. A lower state may still exist, as in a larger cell. The starts and orders that this record tells of are the second search's. Each search of the orbitals was also tried with a negligible U, of 10⁻⁶ eV, which can change where it ends. The crystal isn't compared with competing phases, since their orbitals weren't searched in that way. The ground state wasn't run with spin–orbit coupling, since such a run can't be started from chosen orbitals here."]}}